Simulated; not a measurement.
{"series": "Adatoms on bare monoclinic ZrO₂(-111)", "what_changes": "the adatom", "about": "These values are gathered from the members' own records, and the series may have further members that aren't given here. A pair of members is compared in the methods that have both. The methods disagree on it if two put it in opposite orders, each by more than any stated margin, and it's otherwise too close to tell if one is within that margin. Signs are counted likewise. A percentage is null where the mean size is within the margin. Agreement between methods doesn't show that they're right.", "quantities": [{"quantity": "barrier for hopping, in the easiest direction, in eV", "methods_and_checks": ["Plane-wave PAW in the DFT code. Sites and paths were searched on a learned potential that was corrected to each member's first method, and were converged in every semilocal one, while any hybrid's values are single points. A barrier for hopping is the highest saddle on the lowest route that was found from the adatom's lowest site to a copy of it, less that site's energy. On flat faces, mostly of metals, r²SCAN+rVV10's barriers have a median error of 26% against 87 measurements, which misses our mark of 20%. Only 9 of them weren't on metals."], "members": [{"member": "H", "note": "Its own record lists a doubt.", "r²SCAN+rVV10": 1.764, "rev-vdW-DF2": 1.687, "PBEsol": 1.491, "HSE06": 1.786}, {"member": "Na", "r²SCAN+rVV10": 0.507, "rev-vdW-DF2": 0.425, "PBEsol": 0.452, "HSE06": 0.41}, {"member": "Al", "r²SCAN+rVV10": 0.907, "rev-vdW-DF2": 0.814, "PBEsol": 0.909, "HSE06": 0.953}, {"member": "Si", "note": "Its own record lists a doubt.", "r²SCAN+rVV10": 1.113, "PBEsol": 1.128, "HSE06": 1.158}, {"member": "S", "note": "Its own record lists a doubt.", "PBEsol": 1.433}, {"member": "Cl", "note": "Its own record lists a doubt."}, {"member": "Ti", "r²SCAN+rVV10": 1.287, "rev-vdW-DF2": 1.283, "PBEsol": 1.489, "HSE06": 1.084}, {"member": "V", "note": "Its own record lists a doubt.", "r²SCAN+rVV10": 1.124, "HSE06": 1.204}, {"member": "Cr", "note": "Its own record lists a doubt.", "r²SCAN+rVV10": 0.685, "rev-vdW-DF2": 0.873, "PBEsol": 1.197, "HSE06": 0.618}, {"member": "Mn", "note": "Its own record lists a doubt.", "r²SCAN+rVV10": 0.983, "rev-vdW-DF2": 0.88, "PBEsol": 1.077, "HSE06": 0.986}, {"member": "Fe", "note": "Its own record lists a doubt, and the adatom is only metastable on the surface.", "r²SCAN+rVV10": 0.834, "PBEsol": 1.42, "HSE06": 0.936}, {"member": "Co", "note": "Its own record lists a doubt.", "r²SCAN+rVV10": 1.086, "HSE06": 0.959}, {"member": "Ni", "note": "Its own record lists a doubt.", "r²SCAN+rVV10": 1.232, "rev-vdW-DF2": 1.1, "PBEsol": 1.449, "HSE06": 0.737}, {"member": "Cu", "note": "Its own record lists a doubt.", "r²SCAN+rVV10": 0.649, "rev-vdW-DF2": 0.504, "HSE06": 0.558}, {"member": "Zn", "r²SCAN+rVV10": 0.264, "rev-vdW-DF2": 0.075, "PBEsol": 0.212, "HSE06": 0.048}, {"member": "Ga", "note": "Its own record lists a doubt.", "r²SCAN+rVV10": 0.461, "rev-vdW-DF2": 0.388, "PBEsol": 0.473, "HSE06": 0.366}, {"member": "Ge", "note": "Its own record lists a doubt.", "r²SCAN+rVV10": 0.81, "rev-vdW-DF2": 0.814, "PBEsol": 1.043, "HSE06": 0.798}, {"member": "Y", "note": "Its own record lists a doubt.", "r²SCAN+rVV10": 1.043, "rev-vdW-DF2": 0.959, "PBEsol": 1.078, "HSE06": 0.883}, {"member": "Pd", "r²SCAN+rVV10": 0.528, "rev-vdW-DF2": 0.517, "PBEsol": 0.596, "HSE06": 0.393}, {"member": "Ag", "note": "Its own record lists a doubt.", "r²SCAN+rVV10": 0.319, "rev-vdW-DF2": 0.24, "PBEsol": 0.269, "HSE06": 0.187}, {"member": "In", "r²SCAN+rVV10": 0.376, "rev-vdW-DF2": 0.316, "PBEsol": 0.38, "HSE06": 0.282}, {"member": "Sn", "note": "Its own record lists a doubt.", "r²SCAN+rVV10": 0.617, "rev-vdW-DF2": 0.573, "PBEsol": 0.667, "HSE06": 0.578}, {"member": "Sb", "note": "Its own record lists a doubt.", "r²SCAN+rVV10": 0.733, "rev-vdW-DF2": 0.64, "PBEsol": 0.662, "HSE06": 0.628}, {"member": "Au", "r²SCAN+rVV10": 0.387, "rev-vdW-DF2": 0.302, "PBEsol": 0.327, "HSE06": 0.265}, {"member": "Pb", "note": "Its own record lists a doubt.", "r²SCAN+rVV10": 0.463, "rev-vdW-DF2": 0.489, "PBEsol": 0.611, "HSE06": 0.422}, {"member": "Bi", "note": "Its own record lists a doubt.", "r²SCAN+rVV10": 0.543, "HSE06": 0.443}]}, {"quantity": "barrier for hopping, in any other direction, in eV", "methods_and_checks": ["Plane-wave PAW in the DFT code. Sites and paths were searched on a learned potential that was corrected to each member's first method, and were converged in every semilocal one, while any hybrid's values are single points. A barrier for hopping is the highest saddle on the lowest route that was found from the adatom's lowest site to a copy of it, less that site's energy. On flat faces, mostly of metals, r²SCAN+rVV10's barriers have a median error of 26% against 87 measurements, which misses our mark of 20%. Only 9 of them weren't on metals."], "members": [{"member": "H", "note": "Its own record lists a doubt.", "r²SCAN+rVV10": 1.918, "rev-vdW-DF2": 1.825, "HSE06": 1.968}, {"member": "Na", "r²SCAN+rVV10": 0.63, "rev-vdW-DF2": 0.492, "PBEsol": 0.517, "HSE06": 0.498}, {"member": "Al", "r²SCAN+rVV10": 1.055, "rev-vdW-DF2": 0.954, "PBEsol": 1.13, "HSE06": 1.1}, {"member": "Si", "note": "Its own record lists a doubt.", "r²SCAN+rVV10": 1.49, "PBEsol": 1.568, "HSE06": 1.445}, {"member": "P", "note": "Its own record lists a doubt.", "r²SCAN+rVV10": 1.403, "rev-vdW-DF2": 1.223, "HSE06": 1.545}, {"member": "S", "note": "Its own record lists a doubt.", "PBEsol": 1.967}, {"member": "Ti", "r²SCAN+rVV10": 1.59, "rev-vdW-DF2": 1.727, "PBEsol": 1.934, "HSE06": 1.526}, {"member": "V", "note": "Its own record lists a doubt.", "r²SCAN+rVV10": 1.143, "HSE06": 1.248}, {"member": "Mn", "note": "Its own record lists a doubt.", "rev-vdW-DF2": 0.955}, {"member": "Fe", "note": "Its own record lists a doubt, and the adatom is only metastable on the surface.", "r²SCAN+rVV10": 0.843, "PBEsol": 1.573, "HSE06": 0.984}, {"member": "Ni", "note": "Its own record lists a doubt.", "r²SCAN+rVV10": 1.373, "rev-vdW-DF2": 1.144, "PBEsol": 1.479, "HSE06": 1.212}, {"member": "Zn", "r²SCAN+rVV10": 0.29, "rev-vdW-DF2": 0.103, "PBEsol": 0.246, "HSE06": 0.059}, {"member": "Ga", "note": "Its own record lists a doubt.", "r²SCAN+rVV10": 0.602, "rev-vdW-DF2": 0.476, "PBEsol": 0.598, "HSE06": 0.443}, {"member": "Ge", "note": "Its own record lists a doubt.", "r²SCAN+rVV10": 1.013, "rev-vdW-DF2": 1.081, "HSE06": 1.017}, {"member": "Y", "note": "Its own record lists a doubt.", "r²SCAN+rVV10": 1.286, "rev-vdW-DF2": 1.27, "PBEsol": 1.446, "HSE06": 1.342}, {"member": "Pd", "r²SCAN+rVV10": 0.645, "rev-vdW-DF2": 0.557, "PBEsol": 0.676, "HSE06": 0.397}, {"member": "In", "r²SCAN+rVV10": 0.456, "rev-vdW-DF2": 0.386, "PBEsol": 0.477, "HSE06": 0.315}, {"member": "Sn", "note": "Its own record lists a doubt.", "r²SCAN+rVV10": 0.822, "rev-vdW-DF2": 0.797, "PBEsol": 0.914, "HSE06": 0.744}, {"member": "Sb", "note": "Its own record lists a doubt.", "r²SCAN+rVV10": 0.794, "rev-vdW-DF2": 0.662, "PBEsol": 0.665, "HSE06": 0.833}, {"member": "Au", "r²SCAN+rVV10": 0.502, "rev-vdW-DF2": 0.427, "PBEsol": 0.446, "HSE06": 0.323}, {"member": "Pb", "note": "Its own record lists a doubt.", "r²SCAN+rVV10": 0.565, "PBEsol": 0.78, "HSE06": 0.484}, {"member": "Bi", "note": "Its own record lists a doubt.", "rev-vdW-DF2": 0.496}], "agreement": {"margin": 0.02, "all methods": {"on_each_member's_sign": {"agree": 19, "disagree": 0}, "on_each_pair's_order": {"agree": 151, "disagree": 17, "too_close_to_tell": 3}}, "HSE06 against r²SCAN+rVV10": {"on_each_member's_sign": {"agree": 19, "disagree": 0}, "on_each_pair's_order": {"agree": 160, "disagree": 7, "too_close_to_tell": 4}, "mean_difference": -0.0493, "mean_absolute_difference_as_percent_of_the_mean_size": 11.4, "mean_absolute_difference_in_changes_between_members_as_percent_of_their_mean_size": 27.7}, "rev-vdW-DF2 against r²SCAN+rVV10": {"on_each_member's_sign": {"agree": 15, "disagree": 0}, "on_each_pair's_order": {"agree": 100, "disagree": 3, "too_close_to_tell": 2}, "mean_difference": -0.0837, "mean_absolute_difference_as_percent_of_the_mean_size": 11.6, "mean_absolute_difference_in_changes_between_members_as_percent_of_their_mean_size": 19.7}, "PBEsol against r²SCAN+rVV10": {"on_each_member's_sign": {"agree": 15, "disagree": 0}, "on_each_pair's_order": {"agree": 93, "disagree": 9, "too_close_to_tell": 3}, "mean_difference": 0.1, "mean_absolute_difference_as_percent_of_the_mean_size": 17.0, "mean_absolute_difference_in_changes_between_members_as_percent_of_their_mean_size": 46.7}}}, {"quantity": "adsorption energy, in eV", "methods_and_checks": ["Plane-wave PAW in the DFT code. Sites and paths were searched on a learned potential that was corrected to each member's first method, and were converged in every semilocal one, while any hybrid's values are single points. An adsorption energy is from the clean slab and the free atom, and is negative where the atom binds. Against 26 measured adsorption energies of metal atoms, nearly all on metals, r²SCAN+rVV10's median error is 26% (0.53 eV; always guessing the measured median gives 15%), and it binds too strongly in 21. That misses our mark of 10%."], "members": [{"member": "H", "note": "Its own record lists a doubt.", "r²SCAN+rVV10": -1.308, "rev-vdW-DF2": -1.527, "PBEsol": -1.559, "HSE06+D3(BJ)": -1.066}, {"member": "B", "note": "Its own record lists a doubt, and the adatom is only metastable on the surface. A rearranged structure has an adsorption energy of -4.29 eV in r²SCAN+rVV10.", "r²SCAN+rVV10": -4.172, "rev-vdW-DF2": -4.166, "PBEsol": -4.747, "HSE06+D3(BJ)": -4.293}, {"member": "C", "note": "Its own record lists a doubt, and the adatom is only metastable on the surface.", "r²SCAN+rVV10": -4.168, "rev-vdW-DF2": -4.418, "PBEsol": -4.9, "HSE06+D3(BJ)": -4.323}, {"member": "N", "note": "Its own record lists a doubt.", "r²SCAN+rVV10": -2.072, "rev-vdW-DF2": -2.451, "PBEsol": -2.895, "HSE06+D3(BJ)": -2.167}, {"member": "O", "note": "Its own record lists a doubt.", "r²SCAN+rVV10": -2.762, "rev-vdW-DF2": -3.027, "PBEsol": -3.385, "HSE06+D3(BJ)": -2.587}, {"member": "F", "note": "Its own record lists a doubt, and the adatom is only metastable on the surface. A rearranged structure has an adsorption energy of -3.41 eV in r²SCAN+rVV10.", "r²SCAN+rVV10": -3.151, "rev-vdW-DF2": -3.153, "PBEsol": -3.165, "HSE06+D3(BJ)": -2.782}, {"member": "Na", "r²SCAN+rVV10": -1.035, "rev-vdW-DF2": -0.888, "PBEsol": -0.86, "HSE06+D3(BJ)": -0.974}, {"member": "Mg", "note": "Its own record lists a doubt.", "r²SCAN+rVV10": -1.15, "rev-vdW-DF2": -0.885, "PBEsol": -1.048, "HSE06+D3(BJ)": -1.196}, {"member": "Al", "r²SCAN+rVV10": -2.58, "rev-vdW-DF2": -2.328, "PBEsol": -2.599, "HSE06+D3(BJ)": -2.607}, {"member": "Si", "note": "Its own record lists a doubt.", "r²SCAN+rVV10": -3.381, "rev-vdW-DF2": -3.299, "PBEsol": -3.654, "HSE06+D3(BJ)": -3.466}, {"member": "P", "note": "Its own record lists a doubt.", "r²SCAN+rVV10": -2.047, "rev-vdW-DF2": -2.08, "PBEsol": -2.26, "HSE06+D3(BJ)": -2.221}, {"member": "S", "note": "Its own record lists a doubt.", "r²SCAN+rVV10": -2.729, "rev-vdW-DF2": -2.732, "PBEsol": -3.035, "HSE06+D3(BJ)": -2.865}, {"member": "Cl", "note": "Its own record lists a doubt.", "r²SCAN+rVV10": -1.694, "rev-vdW-DF2": -1.49, "PBEsol": -1.574, "HSE06+D3(BJ)": -1.558}, {"member": "Ti", "r²SCAN+rVV10": -3.175, "rev-vdW-DF2": -3.595, "PBEsol": -3.999, "HSE06+D3(BJ)": -3.125}, {"member": "V", "note": "Its own record lists a doubt.", "r²SCAN+rVV10": -2.601, "rev-vdW-DF2": -2.833, "PBEsol": -3.089, "HSE06+D3(BJ)": -2.515}, {"member": "Cr", "note": "Its own record lists a doubt.", "r²SCAN+rVV10": -1.342, "rev-vdW-DF2": -1.465, "PBEsol": -1.772, "HSE06+D3(BJ)": -1.299}, {"member": "Mn", "note": "Its own record lists a doubt.", "r²SCAN+rVV10": -1.807, "rev-vdW-DF2": -1.554, "PBEsol": -1.899, "HSE06+D3(BJ)": -1.577}, {"member": "Fe", "note": "Its own record lists a doubt, and the adatom is only metastable on the surface.", "r²SCAN+rVV10": -2.182, "PBEsol": -3.051, "HSE06+D3(BJ)": -1.819}, {"member": "Co", "note": "Its own record lists a doubt.", "r²SCAN+rVV10": -2.39, "rev-vdW-DF2": -2.683, "PBEsol": -3.278, "HSE06+D3(BJ)": -1.647}, {"member": "Ni", "note": "Its own record lists a doubt.", "r²SCAN+rVV10": -2.769, "rev-vdW-DF2": -2.924, "PBEsol": -3.555, "HSE06+D3(BJ)": -2.019}, {"member": "Cu", "note": "Its own record lists a doubt.", "r²SCAN+rVV10": -1.632, "rev-vdW-DF2": -1.244, "PBEsol": -1.498, "HSE06+D3(BJ)": -1.269}, {"member": "Zn", "r²SCAN+rVV10": -0.495, "rev-vdW-DF2": -0.239, "PBEsol": -0.342, "HSE06+D3(BJ)": -0.431}, {"member": "Ga", "note": "Its own record lists a doubt.", "r²SCAN+rVV10": -1.828, "rev-vdW-DF2": -1.603, "PBEsol": -1.79, "HSE06+D3(BJ)": -1.703}, {"member": "Ge", "note": "Its own record lists a doubt.", "r²SCAN+rVV10": -2.546, "rev-vdW-DF2": -2.472, "PBEsol": -2.76, "HSE06+D3(BJ)": -2.506}, {"member": "Y", "note": "Its own record lists a doubt.", "r²SCAN+rVV10": -3.474, "rev-vdW-DF2": -3.407, "PBEsol": -3.699, "HSE06+D3(BJ)": -3.52}, {"member": "Zr", "note": "Its own record lists a doubt, and the adatom is only metastable on the surface. A rearranged structure has an adsorption energy of -4.01 eV in r²SCAN+rVV10.", "r²SCAN+rVV10": -3.818, "HSE06+D3(BJ)": -4.089}, {"member": "Nb", "note": "Its own record lists a doubt, and the adatom is only metastable on the surface. A rearranged structure has an adsorption energy of -3.71 eV in r²SCAN+rVV10.", "r²SCAN+rVV10": -3.1, "HSE06+D3(BJ)": -3.171}, {"member": "Mo", "note": "Its own record lists a doubt, and the adatom is only metastable on the surface. A rearranged structure has an adsorption energy of -2.22 eV in r²SCAN+rVV10.", "r²SCAN+rVV10": -1.281, "rev-vdW-DF2": -1.917, "PBEsol": -2.147, "HSE06+D3(BJ)": -1.333}, {"member": "Rh", "note": "Its own record lists a doubt, and the adatom is only metastable on the surface. A rearranged structure has an adsorption energy of -2.95 eV in r²SCAN+rVV10.", "r²SCAN+rVV10": -2.839, "rev-vdW-DF2": -3.088, "PBEsol": -3.609, "HSE06+D3(BJ)": -2.535}, {"member": "Pd", "r²SCAN+rVV10": -2.385, "rev-vdW-DF2": -2.074, "PBEsol": -2.344, "HSE06+D3(BJ)": -1.916}, {"member": "Ag", "note": "Its own record lists a doubt.", "r²SCAN+rVV10": -0.936, "rev-vdW-DF2": -0.661, "PBEsol": -0.729, "HSE06+D3(BJ)": -0.795}, {"member": "In", "r²SCAN+rVV10": -1.572, "rev-vdW-DF2": -1.381, "PBEsol": -1.467, "HSE06+D3(BJ)": -1.489}, {"member": "Sn", "note": "Its own record lists a doubt.", "r²SCAN+rVV10": -2.058, "rev-vdW-DF2": -2.015, "PBEsol": -2.199, "HSE06+D3(BJ)": -2.071}, {"member": "Sb", "note": "Its own record lists a doubt.", "r²SCAN+rVV10": -1.211, "rev-vdW-DF2": -1.289, "PBEsol": -1.37, "HSE06+D3(BJ)": -1.327}, {"member": "Hf", "note": "Its own record lists a doubt, and the adatom is only metastable on the surface.", "r²SCAN+rVV10": -4.204, "rev-vdW-DF2": -4.05, "HSE06+D3(BJ)": -4.094}, {"member": "Ta", "note": "Its own record lists a doubt, and the adatom is only metastable on the surface. A rearranged structure has an adsorption energy of -4.98 eV in r²SCAN+rVV10.", "r²SCAN+rVV10": -3.743, "HSE06+D3(BJ)": -3.57}, {"member": "W", "note": "Its own record lists a doubt, and the adatom is only metastable on the surface. A rearranged structure has an adsorption energy of -4.19 eV in r²SCAN+rVV10.", "r²SCAN+rVV10": -2.535, "rev-vdW-DF2": -3.335, "PBEsol": -3.565, "HSE06+D3(BJ)": -2.546}, {"member": "Re", "note": "Its own record lists a doubt, and the adatom is only metastable on the surface. A rearranged structure has an adsorption energy of -3.44 eV in r²SCAN+rVV10.", "r²SCAN+rVV10": -2.304, "rev-vdW-DF2": -2.48, "PBEsol": -3.06, "HSE06+D3(BJ)": -1.908}, {"member": "Os", "note": "Its own record lists a doubt, and the adatom is only metastable on the surface. A rearranged structure has an adsorption energy of -4.30 eV in r²SCAN+rVV10.", "r²SCAN+rVV10": -3.006, "rev-vdW-DF2": -3.298, "PBEsol": -3.895, "HSE06+D3(BJ)": -2.701}, {"member": "Ir", "note": "Its own record lists a doubt, and the adatom is only metastable on the surface. A rearranged structure has an adsorption energy of -4.14 eV in r²SCAN+rVV10.", "r²SCAN+rVV10": -3.112, "rev-vdW-DF2": -3.3, "PBEsol": -3.796, "HSE06+D3(BJ)": -2.829}, {"member": "Pt", "note": "Its own record lists a doubt, and the adatom is only metastable on the surface. A rearranged structure has an adsorption energy of -3.94 eV in r²SCAN+rVV10.", "r²SCAN+rVV10": -3.258, "rev-vdW-DF2": -3.131, "PBEsol": -3.71, "HSE06+D3(BJ)": -3.008}, {"member": "Au", "r²SCAN+rVV10": -1.428, "rev-vdW-DF2": -1.097, "PBEsol": -1.197, "HSE06+D3(BJ)": -1.143}, {"member": "Pb", "note": "Its own record lists a doubt.", "r²SCAN+rVV10": -1.691, "rev-vdW-DF2": -1.732, "PBEsol": -1.85, "HSE06+D3(BJ)": -1.76}, {"member": "Bi", "note": "Its own record lists a doubt.", "r²SCAN+rVV10": -0.928, "rev-vdW-DF2": -1.1, "PBEsol": -1.12, "HSE06+D3(BJ)": -1.104}], "agreement": {"margin": 0.02, "all methods": {"on_each_member's_sign": {"agree": 44, "disagree": 0}, "on_each_pair's_order": {"agree": 813, "disagree": 114, "too_close_to_tell": 19}}, "HSE06+D3(BJ) against r²SCAN+rVV10": {"on_each_member's_sign": {"agree": 44, "disagree": 0}, "on_each_pair's_order": {"agree": 871, "disagree": 58, "too_close_to_tell": 17}, "mean_difference": 0.113, "mean_absolute_difference_as_percent_of_the_mean_size": 8.0, "mean_absolute_difference_in_changes_between_members_as_percent_of_their_mean_size": 22.7}, "rev-vdW-DF2 against r²SCAN+rVV10": {"on_each_member's_sign": {"agree": 40, "disagree": 0}, "on_each_pair's_order": {"agree": 712, "disagree": 53, "too_close_to_tell": 15}, "mean_difference": -0.0339, "mean_absolute_difference_as_percent_of_the_mean_size": 9.5, "mean_absolute_difference_in_changes_between_members_as_percent_of_their_mean_size": 27.8}, "PBEsol against r²SCAN+rVV10": {"on_each_member's_sign": {"agree": 40, "disagree": 0}, "on_each_pair's_order": {"agree": 707, "disagree": 59, "too_close_to_tell": 14}, "mean_difference": -0.336, "mean_absolute_difference_as_percent_of_the_mean_size": 18.0, "mean_absolute_difference_in_changes_between_members_as_percent_of_their_mean_size": 43.3}}}]}